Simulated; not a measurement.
{"formula": "K2SrMgCl6", "space_group": "P2_1/c", "property": "refractive index and optical absorption", "method": {"name": "r²SCAN+rVV10 by independent particles, moved to HSE06's gap, without excitons, local fields, phonons or spin–orbit coupling", "program": "dft", "known_error": "In our tests on 54 crystals with direct gaps over 1.2 eV, it missed the refractive index measured below the gap by 3% on average, while Abbe numbers were about a quarter too high, and absorption near the edge was often only half the measured."}, "notes": ["The onsets rest on HSE06's gap, which is too narrow in such halides, and leave out excitons, which lower a real edge and so take back part of that error. In our tests on five, that gap lay from 1.5 eV under the measured edge of absorption to 0.3 above it.", "The remaining notes are on the crystal's structure and ground state.", "The gap of a halide in r²SCAN+rVV10 is typically 25 to 35% too narrow, by our tests."], "structure": {"cell": {"a": 7.097, "b": 7.465, "c": 12.418, "beta": 124.27}, "sites": [["K", "4e", 0.2762, 0.0723, 0.7525], ["Sr", "2a", 0, 0, 0], ["Mg", "2d", 0.5, 0, 0.5], ["Cl", "4e", 0.1682, 0.0264, 0.2681], ["Cl", "4e", 0.2612, 0.6824, 0.0499], ["Cl", "4e", 0.3766, 0.2149, 0.053]], "relaxed_in": "r²SCAN+rVV10", "starting_structure": "a calculated one from the Alexandria database"}, "values": {"refractive_index_at_long_wavelengths": 1.64, "electronic_permittivity": 2.68, "refractive_index_at_589_nm": 1.66, "birefringence_at_long_wavelengths": 0.002, "birefringence_at_589_nm": 0.002, "abbe_number": 49, "onset_of_direct_absorption_at_1_per_μm_eV": 6.9, "onset_above_band_gap_eV": 0.05, "onset_of_direct_absorption_at_10_per_μm_eV": 7.57, "direct_absorption_at_589_nm_per_μm": 0, "efficiency_of_an_ideal_solar_cell_0.5_μm_thick_by_direct_absorption_percent": 0.0}, "ground_state": {"method": "r²SCAN+rVV10", "program": "dft", "energy_above_hull_meV_per_atom": 29, "magnetic_order": "none"}, "notes_on_the_results": {"notes": ["Every transition is moved up by 0.69 eV, which makes the least direct gap 6.86 eV, as in HSE06. That is also its band gap, to within 0.02 eV.", "The transition across r²SCAN+rVV10's least direct gap, at Γ, is allowed: its Kane energy 2|p|²/m is 2.94 eV, as a mean over polarisations. Another strong transition lies only 0.04 eV higher, and isn't counted.", "The polarisations' onsets lie close together: their spread, from where one reaches 1 per μm to where all do, is 0.04 eV.", "Up to 14 eV, the mean ε₂, smoothed by 0.1 eV, has peaks of 3.4 at 8.2 eV and 4.2 at 10.6 eV."]}, "run_times": {"this_property": ["HSE06 single point with band energies (20 atoms, 12 k-points, bands at 7 k-points): 29 s on 16 vCPUs (Intel Xeon).", "r²SCAN+rVV10 single point with independent-particle optics (20 atoms, 36 k-points, 18-point k-mesh for the optics, 195 bands, k·p interpolation between the k-points): 35 s on 16 vCPUs (Intel Xeon).", "r²SCAN+rVV10 single point with independent-particle optics (20 atoms, 36 k-points, 1 k-point for the optics, 71 empty bands): 23 s on 16 vCPUs (Intel Xeon).", "Together these used 23 vCPU-minutes."]}}